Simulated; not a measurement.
{"formula": "CsNaSnBr6", "space_group": "P312", "property": "band gap", "method": {"name": "HSE06, without phonons or spin–orbit coupling, but for the values that name the coupling", "program": "dft", "known_error": "In our tests on 31 oxides and halides of Zn, Cd, Ga, In, Ge, Sn or Sb, HSE06's gap was nearly always narrower than the measured one, by 0.55 eV on average."}, "notes": ["The change that spin–orbit coupling makes to the gap is from HSE06 made self-consistent with it."], "structure": {"cell": {"a": 7.201, "c": 7.885}, "sites": [["Cs", "1a", 0, 0, 0], ["Na", "1d", "1/3", "2/3", 0.5], ["Sn", "1f", "2/3", "1/3", 0.5], ["Br", "6l", 0.378, 0.03, 0.694]], "relaxed_in": "r²SCAN+rVV10", "starting_structure": "a calculated one from the Alexandria database"}, "values": {"band_gap_eV": 3.21, "gap_type": "indirect", "valence_top_at": "M", "conduction_bottom_at": "Γ", "least_direct_gap_eV": 3.26, "least_direct_gap_at": "Γ", "band_gap_with_spin_orbit_eV": 3.12, "gap_type_with_spin_orbit": "indirect, but nearly direct", "least_direct_gap_with_spin_orbit_eV": 3.13}, "ground_state": {"method": "r²SCAN+rVV10", "program": "dft", "energy_above_hull_meV_per_atom": 78, "band_gap_eV": 2.48, "band_gap_with_spin_orbit_eV": 2.4, "magnetic_order": "none"}, "run_times": {"this_property": ["HSE06 single point with band energies, 2 runs (9 atoms): 10 s (12 k-points, bands at 1 k-point) and 48 s (48 k-points, bands at 5 k-points) on 16 vCPUs (Intel Xeon).", "HSE06+SOC single point with band energies (9 atoms, 12 k-points, bands at 1 k-point): 94 s on 16 vCPUs (Intel Xeon).", "Together these used 41 vCPU-minutes."]}}